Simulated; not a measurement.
{"formula": "Ti2Ru3As2", "space_group": "R3m", "property": "piezoelectric response", "method": {"name": "r²SCAN, from the Berry phases and stresses of strained cells, the Born charges and the vibrations at Γ, at 0 K", "program": "dft", "known_error": "In our tests of r²SCAN on three crystals like wurtzite, d₃₃ was 2 to 20% from the measured one, and a soft crystal's coefficients, or those whose electrons' and atoms' parts largely cancel, can be much further off."}, "notes": ["The coefficients are the independent ones of one domain, in Voigt's notation, with x along a and y in the plane of a and b. e is for a held strain, and d for a free crystal. Both change sign in the inverted crystal."], "values": {"largest_longitudinal_e_C_per_m2": 0.53, "largest_longitudinal_d_pC_per_N": 2.9, "largest_shear_d_pC_per_N": 6.2, "size_of_hydrostatic_d_pC_per_N": 0.6, "largest_longitudinal_g_mV_m_per_N": 6.2, "largest_thickness_coupling_k2_percent": 0.2, "largest_shear_thickness_coupling_k2_percent": 0.6, "largest_clamped_film_e31f_C_per_m2": 0.79, "largest_harvesting_figure_GPa": 1.3, "e_C_per_m2": {"e15": 0.3, "e22": 0.49, "e31": -0.29, "e33": 0.17}, "d_pC_per_N": {"d15": 3.7, "d22": 2.5, "d31": -1.0, "d33": 1.5}, "elastic_constants_GPa": {"C11": 342, "C12": 147, "C13": 147, "C33": 314, "C44": 77.8, "C14": -2.0}}, "structure": {"cell": {"a": 4.211, "c": 20.565}, "sites": [["Ti", "3a", 0, 0, 0], ["Ti", "3a", 0, 0, 0.4889], ["Ru", "3a", 0, 0, 0.1227], ["Ru", "3a", 0, 0, 0.6173], ["Ru", "3a", 0, 0, 0.8719], ["As", "3a", 0, 0, 0.2523], ["As", "3a", 0, 0, 0.7403]], "relaxed_in": "r²SCAN", "starting_structure": "a calculated one from the Open Quantum Materials Database"}, "ground_state": {"method": "r²SCAN", "program": "dft", "energy_above_hull_meV_per_atom": 29, "magnetic_order": "none"}, "notes_on_the_results": {"notes": ["The longitudinal e is largest in size along (x, y, z) = (0.00, 0.98, 0.20), at +0.53 C/m². Of that, +0.11 comes from the electrons with the atoms held, and +0.42 from the atoms' shifts, which follow the vibration at 227 cm⁻¹ (54% As, 27% Ru and 18% Ti, by kinetic energy).", "A plate's most nearly longitudinal thickness vibration has a coupling k² of up to 0.2%, with the plate's normal along (x, y, z) = (0.00, 0.98, 0.22). Along it, the static permittivity with the cell held is 53.8, and the stiffness against stretching is 340 GPa. A shear thickness vibration's k² is up to 0.6%, with the normal along a. Its motion is along (x, y, z) = (0.00, 0.99, −0.11), with an e of 0.53 C/m² in size and a stiffness at zero field of 97.8 GPa. The static permittivity along that normal is 54.0.", "In a film that its substrate holds in the plane, the transverse coefficient e₃₁,f, which is the charge on its faces for a stretch in the plane, is up to 0.79 C/m² in size, with the film's normal along (x, y, z) = (0.00, 0.93, 0.37). With that normal, e₃₁,f is −0.79 C/m² for a stretch along (x, y, z) = (1.00, 0.00, 0.00), against −0.33 for one across that. Of the −0.79, −0.20 comes from the electrons with the atoms held, and −0.59 from the atoms' shifts, which follow the vibration at 163 cm⁻¹ (52% As, 32% Ru and 16% Ti, by kinetic energy). The harvesting figure e₃₁,f²/ε is up to 1.3 GPa, with the normal along (x, y, z) = (0.00, 0.92, 0.39), where the film's relative permittivity is 53.3.", "In size, the largest longitudinal d is 2.9 pC/N, along (x, y, z) = (0.00, 0.94, 0.33). The largest voltage coefficient g of a plate with electrodes on its faces, which is d over the free crystal's permittivity, both along its normal, is 6.2 mV m/N, along (x, y, z) = (0.00, 0.94, 0.35). The largest shear coefficient of any cut is 6.2 pC/N in size, with the field along a, and the shear in a plane that contains the field. The hydrostatic coefficient, which is the polarisation that an equal pressure on all sides gives, is 0.6 pC/N in size. For a field along the polar axis, in whichever sense gives the larger result, the least of the three principal strain coefficients is −1.0 pC/N.", "The remaining notes are on the crystal's structure and ground state.", "At its size, the gap in r²SCAN is typically 20 to 40% too narrow, by our tests, and can be under half the real one."]}, "run_times": {"this_property": ["r²SCAN DFPT Γ-point phonons, permittivity and Born charges with their ground state (7 atoms, 392 k-points, further k-points of its own for the field's response): 32 s on 16 vCPUs (AMD EPYC).", "r²SCAN single point with Berry-phase polarisation (7 atoms, 11×11×11 k-mesh): 49 s on 4 vCPUs (Intel Xeon).", "r²SCAN single point with Berry-phase polarisation, 4 runs (7 atoms, 11×11×11 k-mesh): 19 to 49 s each on 16 vCPUs, summing to 2.1 min.", "Together these used 46 vCPU-minutes."]}}